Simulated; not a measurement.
{"formula": "Ba3OSeS", "space_group": "P2_1/m", "property": "band gap under pressure", "method": {"name": "r²SCAN+rVV10, from cells of slightly less and more volume with the shape and atoms relaxed, at 0 K", "program": "dft", "known_error": "In our tests of r²SCAN on nine mostly stiff crystals without moments, the gap's dE/d ln V was on average 1.0 eV from the measured one and its dE/dP 7 meV per GPa, though a soft crystal's error per GPa can be many times that."}, "notes": ["The remaining notes are on the crystal's structure and ground state.", "The gap in r²SCAN+rVV10 is typically 20 to 30% too narrow, by our tests."], "caution": "Some of these results are doubtful; see the notes after them.", "structure": {"cell": {"a": 9.247, "b": 4.479, "c": 9.957, "beta": 101.39}, "sites": [["Ba", "2e", 0.0775, 0.25, 0.3385], ["Ba", "2e", 0.3289, 0.25, 0.986], ["Ba", "2e", 0.596, 0.25, 0.3416], ["O", "2e", 0.5929, 0.25, 0.1017], ["Se", "2e", 0.686, 0.25, 0.719], ["S", "2e", 0.1564, 0.25, 0.6499]], "relaxed_in": "r²SCAN+rVV10", "starting_structure": "a calculated one from the Alexandria database"}, "values": {"gap_slope_with_pressure_meV_per_GPa": 49.8, "gap_slope_with_log_volume_eV": -1.1, "least_direct_gap_slope_with_log_volume_eV": null, "hydrostatic_bulk_modulus_GPa": 22.0}, "ground_state": {"method": "r²SCAN+rVV10", "program": "dft", "energy_above_hull_meV_per_atom": 104, "band_gap_eV": 1.91, "magnetic_order": "none"}, "notes_on_the_results": {"notes": ["With 2% less and more volume (steps of 0.02 in ln V), and the shape and atoms relaxed, the pressure changes by +0.43 and −0.45 GPa, which is a bulk modulus of 22.0 GPa. Each 1% of volume changes a by 0.43%, b by 0.07% and c by 0.42%, and the angles too.", "The r²SCAN+rVV10 gap changes by +25 meV when squeezed and by −19 meV when stretched, so dE/d ln V is −1.10 eV and dE/dP is 49.8 meV per GPa.", "The least direct gap changes by +24 meV when squeezed and by −15 meV when stretched. Those make no single slope. The squeezed side alone gives a dE/d ln V of −1.20 eV and the stretched side −0.76, and neither counts as a result."]}, "run_times": {"this_property": ["r²SCAN+rVV10 relaxation in a fixed cell, 9 runs (12 atoms, 100 k-points): from 17 s (3 steps) to 33 s (6 steps) on 16 vCPUs (AMD EPYC), summing to 3.5 min.", "r²SCAN+rVV10 single point with band energies, 3 runs (12 atoms, 30 k-points, bands at 32 k-points): 8 s each on 16 vCPUs (AMD EPYC), summing to 24 s.", "Together these used 62 vCPU-minutes."]}}